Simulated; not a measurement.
{"formula": "Fr4CoO4", "space_group": "C2/m", "property": "orbital make-up of the electronic states", "method": {"name": "r²SCAN+U+rVV10 (U = 2.3 eV on Co), with Löwdin's projections of the states", "program": "our DFT code", "known_error": "In our tests on eleven compounds of Cr to Ni, VASP's U, which acts on other orbitals than our DFT code's, gave the d states 1 to 9 points more of the valence edge, in one made the lowest empty state another band's, and moved the d states' centre up by up to 0.4 eV and the anion's p down by up to 0.6 in the five where those were compared, while another choice of orbitals often changes a share by 10 to 60% of itself."}, "notes": ["Our DFT code projects the states on free atoms' orbitals, made orthogonal by Löwdin's method, and our own script averages over energy, so counts and shares are approximate.", "A shell's centre is the mean energy of the middle 80% of its filled states, over all its element's atoms, and its marks are the means around their 10% and 90% points. Its count includes its share of the bonds, so a formally empty shell has one too.", "What a shell has below the lowest energy that is counted, as in the 2s bands of N, O and F, is left out, so its count can be short.", "Energies are from the valence-band top, and states are counted down to −12 eV. A shell may have gaps between its marks, so its centre is a mean and needn't be a level. Weight in a distant band can pull a mark far out, and the centre too.", "The U lowers the filled states of the shell that it acts on and raises the empty ones, so these figures depend on its size.", "The shares of the highest filled and the lowest empty state are means over any states that are degenerate with them. Those within 0.3 eV can differ, since a flatter band nearby can outweigh that state.", "The rest of the states lies in shells that aren't named, such as most elements' outer s, or in no orbital, as between the atoms. Most metals' empty p shells aren't projected on, so their neighbours' counts and shares take in part of that weight.", "The values leave out spin–orbit coupling.", "The remaining notes are on the crystal's structure and ground state.", "Nearly all the compounds of Fr from which the hull is built are copies of like elements' compounds, so a missing competing phase is likelier than usual.", "In our tests on oxides, the gap in r²SCAN with a U missed measured ones by 0.5 eV on average, and was about as often too wide as too narrow.", "r²SCAN+U+rVV10 can choose the wrong magnetic order, or give one to a crystal that really has none."], "caution": "The crystal's structure or ground state is in some doubt; see the notes after the results.", "structure": {"cell": {"a": 10.523, "b": 6.659, "c": 6.693, "beta": 110.34}, "sites": [["Fr", "4i", 0.1907, 0, 0.5874], ["Fr", "4i", 0.3911, 0, 0.1697], ["Co", "2a", 0, 0, 0], ["O", "8j", 0.1057, 0.1915, 0.1675]], "relaxed_in": "r²SCAN+U+rVV10 (U = 2.3 eV on Co)", "starting_structure": "a guess, made by putting other elements into another crystal's structure, with its cell estimated from like compounds, by learned potentials and a fit to DFT's volumes"}, "values": {"filled_shells": {"Co 3d": {"electrons_per_atom": 6.8, "centre_eV": -4.65, "lower_mark_eV": -6.4, "upper_mark_eV": -2.0}, "O 2p": {"electrons_per_atom": 5.1, "centre_eV": -1.87, "lower_mark_eV": -4.7, "upper_mark_eV": -0.5}}, "shares_within_0.3_eV_of_the_valence_band_top_percent": {"O 2p": 95, "the rest": 5}, "shares_within_0.3_eV_of_the_conduction_band_bottom_percent": {"Co 3d": 66, "O 2p": 27, "the rest": 7}, "shares_of_the_highest_filled_state_percent": {"O 2p": 97, "the rest": 3}, "shares_of_the_lowest_empty_state_percent": {"Co 3d": 65, "O 2p": 27, "the rest": 8}}, "ground_state": {"method": "r²SCAN+U+rVV10", "program": "our DFT code", "energy_above_hull_meV_per_atom": 74, "magnetic_order": "antiferromagnetic"}, "notes_on_the_results": {"notes": ["The remaining notes are on the crystal's structure and ground state.", "The electrons with a U may settle in several states, and this is the lowest that a search found in this cell."]}, "run_times": {"this_property": ["Our DFT code, r²SCAN+U+rVV10 single point with density of states (18 atoms, 48 k-points, 486-point k-mesh for the density of states, spin-polarised): 3.1 min on 16 vCPUs (Intel Xeon)."]}}